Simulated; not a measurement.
{"formula": "AcCrOTe2", "space_group": "C2/m", "property": "band gap", "method": {"name": "HSE06, without phonons or spin–orbit coupling", "program": "dft", "known_error": "In our tests HSE06 left no gap in two magnets that are measured to have one of about 1 eV or more."}, "notes": ["The calculation keeps the crystal's symmetry, so it could miss a gap that needs orbitals or charges to order, or atoms to pair.", "The remaining notes are on the crystal's structure and ground state.", "r²SCAN can give a metal moments that are too large, or that the real one lacks, and can choose the wrong order."], "values": {"band_gap_eV": 0.0}, "structure": {"cell": {"a": 12.426, "b": 4.223, "c": 9.071, "beta": 89.72}, "sites": [["Cr", "2a", 0, 0, 0], ["Cr", "2d", 0, 0.5, 0.5], ["Ac", "4i", 0.2221, 0, 0.322], ["O", "4i", 0.3388, 0, 0.5515], ["Te", "4i", 0.0489, 0, 0.6992], ["Te", "4i", 0.3601, 0, 0.9738]], "relaxed_in": "r²SCAN", "starting_structure": "a guess, made by putting other elements into another crystal's structure, and relaxing or resizing it with learned potentials"}, "ground_state": {"method": "r²SCAN", "program": "dft", "energy_above_hull_meV_per_atom": 17, "band_gap_eV": 0.0, "band_gap_with_spin_orbit_eV": 0.0, "magnetic_order": "antiferromagnetic"}, "run_times": {"this_property": ["HSE06 single point with band energies, 2 runs (20 atoms, 8 k-points, bands at 3 k-points, spin-polarised): 56 to 64 s each on 32 vCPUs (Intel Xeon).", "PBEsol+U single point, 6 runs (20 atoms, 6 k-points, spin-polarised): 26 to 37 s each on 4 vCPUs (Intel Xeon), summing to 3.2 min.", "PBEsol+U search for the lowest filling of the orbitals (20 atoms, 6 k-points, spin-polarised, light settings): 24 s on 4 vCPUs (Intel Xeon).", "Together these used 78 vCPU-minutes."]}}